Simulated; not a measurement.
{"formula": "CuInTe2", "space_group": "I-42d", "property": "the electronic and static permittivities, Born charges and optical vibrations at Γ", "method": {"name": "the dielectric response, starting from the crystal as relaxed in revPBE+D3", "program": "our DFT code", "as_run": ["Our DFT code calculated the response to a field and the vibrations at Γ by perturbation theory in revPBE+D3, for the relaxed crystal. The k-mesh may be coarse for the vibrations. It wasn't refined further, since a small error in their forces would change the static permittivity by under 4%."], "in_general": "Perturbation theory gives the electronic permittivity and, except in most magnets, the Born charges. Where it can't take the ground state's functional, another stands in. Harmonic vibrations give the ions' part. Against measurements, r²SCAN's electronic permittivity was typically 5% off (HSE06's 2%), at worst 31% high or 66% low, and the top frequency 3%. Across 120 crystals, r²SCAN's static permittivity was typically 4% off below 20, and 21% above. Our DFT code gives the electrons' response and force constants. A repeat uses VASP. Our own scripts take slopes where runs give only forces or Berry phases, impose symmetry and sum rules, find the modes, and apply Gonze and Lee's formulas.", "caveats": ["In our tests r²SCAN's ε∞ was 7% above measurement in GaAs, but 29% in Cu₂O, whose band edge has d states."]}, "notes": ["Our DFT code calculated the response to a field and the vibrations at Γ by perturbation theory in revPBE+D3, for the relaxed crystal. The k-mesh may be coarse for the vibrations. It wasn't refined further, since a small error in their forces would change the static permittivity by under 4%."], "caution": "Some of these results are doubtful; see the notes after them.", "values": {"electronic_permittivity": null, "static_permittivity": null, "refractive_index": null, "birefringence": null, "lowest_optical_vibration_at_Γ_in_cm⁻¹": null, "highest_vibration_at_Γ_without_the_longitudinal_shift_in_cm⁻¹": null, "highest_vibration_at_Γ_with_the_longitudinal_shift_in_cm⁻¹": null}, "structure": {"cell": {"a": 6.173, "c": 12.369}, "sites": [["Cu", "4a", 0, 0, 0], ["In", "4b", 0, 0, 0.5], ["Te", "8d", 0.2144, 0.25, 0.125]], "relaxed_in": "revPBE+D3", "starting_structure": "a measured one from the Crystallography Open Database"}, "notes_on_the_results": {"notes": ["This tool's values are printed only as calculated, and are too unsure to count as results. In revPBE+D3 the least direct gap is only 0.21 eV, which is under the limit that we set for relying on the response to a field. The response to a field didn't converge with the k-points. Our DFT code puts the error of ε∞ at 14.", "Electronic permittivity ε∞, with the ions held: 14.17 in the plane of a and b and 13.61 along c, with a mean of 13.98. Well below the gap and above the vibrations, the mean gives a refractive index of 3.739, and the birefringence is 0.075, with the lower index for a field along c. In revPBE+D3, whose gaps are usually too narrow, the least direct gap is only 0.21 eV, so the index and the figures that follow from it may be too large. In our tests r²SCAN's ε∞ was 7% above measurement in GaAs, but 29% in Cu₂O, whose band edge has d states.", "Born charges in e, as means over directions: Cu +0.84, In +2.73, Te −1.79 (principal values −2.51, −1.51 and −1.35).", "Static permittivity, with the ions free and the cell held: 16.0 in the plane of a and b and 16.3 along c, with a mean of 16.1. Of the 2.12 that the ions add to the mean, 0.88 comes from the vibration at 170 cm⁻¹ (kinetic energy 48% In and 47% Te), 0.67 from that at 166 cm⁻¹ (51% Te and 42% In) and 0.25 from that at 176 cm⁻¹ (45% Te, 29% In and 26% Cu). The lowest vibration that adds 0.1 or more is at 56 cm⁻¹ (45% Te, 30% In and 25% Cu), and adds 0.19. The polar vibrations' mean frequency, weighted by what each adds and taken over inverse squares, is 124 cm⁻¹.", "Optical vibrations at Γ, without the longitudinal shift, in cm⁻¹: 41* (×2), 56*, 58* (×2), 63, 132, 132, 144* (×2), 146, 156, 166*, 170* (×2), 176* (×2), 181* (×2), 183, 188*. Those marked * are infrared-active. The lowest one's kinetic energy is 50% Te, 32% In and 18% Cu, and the highest one's 52% Cu and 46% Te. With the field that a long polar wave brings, the highest frequency in any direction is 189 cm⁻¹, and that vibration's kinetic energy is 58% Cu and 42% Te."], "on_the_method": {"caveats": ["This tool's values are printed only as calculated, and are too unsure to count as results.", "In revPBE+D3, whose gaps are usually too narrow, the least direct gap is only 0.21 eV, so the index and the figures that follow from it may be too large."]}}, "run_times": {"this_calculation": ["Our DFT code, revPBE+D3 DFPT Γ-point phonons, permittivity and Born charges with their ground state (8 atoms, 144 k-points, 1,152-point k-mesh for the field's response in a reduced basis): 7.3 min on 16 vCPUs (Intel Xeon).", "Our DFT code, revPBE+D3 DFPT permittivity and Born charges with their ground state (8 atoms, 800 k-points, 1,920-point k-mesh for the field's response in a reduced basis): 5.6 min on 32 vCPUs (AMD EPYC).", "Together these used 4.9 vCPU-hours."]}}